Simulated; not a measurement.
{"formula": "K2TlS2", "space_group": "Cmc2_1", "property": "relaxed structure and formation energy", "method": {"name": "r²SCAN+rVV10", "program": "our DFT code"}, "notes": ["The values with spin–orbit coupling rest on a further run, with no atom moved. All the others leave it out. In our tests on six compounds, our DFT code and VASP differed by 0.01 eV per atom on average in the coupling's effect on the formation energy.", "The hull is built from a list of measured and predicted phases of these elements, in the same method. Most of those were relaxed by a learned potential and then loosely by DFT, which in a few left the potential's cell as it was.", "Without spin–orbit coupling, which lowers free atoms of Tl, Pb, Bi and Po, the cohesive energy is too high.", "The states at the Fermi level are averaged over about 0.1 eV.", "A label such as K1 counts that element's sites, in the structure's order.", "The formation energy is relative to bcc K, hcp Tl and orthorhombic S₈.", "Our list of phases has no other structure of this formula, so none was compared."], "structure": {"cell": {"a": 4.992, "b": 16.852, "c": 6.939}, "sites": [["K", "4a", 0, 0.0195, 0], ["K", "4a", 0, 0.1961, 0.2591], ["Tl", "4a", 0, 0.399, 0.1635], ["S", "4a", 0, 0.1598, 0.7172], ["S", "4a", 0, 0.4414, 0.7762]], "relaxed_in": "r²SCAN+rVV10", "before_relaxation": {"source": "a calculated one from the Alexandria database", "space_group": "Cmc2_1", "cell": {"a": 4.977, "b": 16.966, "c": 7.582}, "sites": [["K", "4a", 0, 0.03, 0], ["K", "4a", 0, 0.2001, 0.3033], ["Tl", "4a", 0, 0.4023, 0.1498], ["S", "4a", 0, 0.1594, 0.7086], ["S", "4a", 0, 0.443, 0.7878]]}}, "values": {"formation_energy_eV_per_atom": -0.949, "energy_above_hull_meV_per_atom": 61, "cohesive_energy_eV_per_atom": 3.02, "band_gap_eV": 0.0, "states_at_fermi_level_per_eV_per_atom": 0.13, "unenhanced_sommerfeld_coefficient_mJ_per_K2_per_mol_of_atoms": 0.3, "density_g_per_cm3": 3.95, "volume_Å3_per_atom": 29.19, "magnetic_order": "none", "formation_energy_with_spin_orbit_eV_per_atom": -0.937, "band_gap_with_spin_orbit_eV": 0.0, "states_at_fermi_level_with_spin_orbit_per_eV_per_atom": 0.13, "dimensions_of_bonding": 3, "is_polar": true, "nearest_neighbours_Å": {"Tl–S": 2.71, "K–S": 3.07}, "neighbours": {"K1": "6 S (1 at 3.07, 4 at 3.22 and 1 at 3.38 Å) and 2 Tl at 3.41 Å [KS₆ octahedron, angles 77 to 103°]", "K2": "6 S at 3.24 to 3.81 Å, 1 K at 3.48 Å and 1 Tl at 3.48 Å [KS₆ octahedron, uneven bonds, angles 81 to 102°]", "Tl": "4 S (2 at 2.71, 1 at 2.78 and 1 at 2.80 Å) and 3 K (2 at 3.41 and 1 at 3.48 Å) [TlS₄, with angles of 91, 103, 108 and 134°]", "S1": "2 Tl at 2.71 Å (134° apart) and 6 K at 3.07 to 3.81 Å", "S2": "2 Tl at 2.78 and 2.80 Å (121° apart) and 6 K (4 at 3.22 and 2 at 3.41 Å)"}, "lowest_mixture_of_other_formulas": [{"formula": "K5TlS4", "space_group": "Pbca", "share_of_atoms": 0.5, "formation_energy_eV_per_atom": -1.149, "structure_is_by_analogy": true}, {"formula": "K3TlS3", "space_group": "P2_1/c", "share_of_atoms": 0.35, "formation_energy_eV_per_atom": -1.063, "structure_is_by_analogy": true}, {"formula": "Tl2S", "space_group": "P3", "share_of_atoms": 0.15, "formation_energy_eV_per_atom": -0.418, "structure_is_from": "the Materials Project"}], "energy_above_that_mixture_meV_per_atom": 61}, "notes_on_the_results": {"notes": ["DFT reaches this structure both by itself and after a learned potential has taken the relaxation's first steps. No distortion of lower symmetry was looked for, except any that an order of spins or orbitals brings, so the crystal may be unstable against one.", "Through its 4 S, Tl shares corners with 4 Tl (Tl–S–Tl 121 to 134°). That count leaves out K.", "No moments survive from a start with parallel spins."], "on_the_method": {"known_error": "On compounds with a large volume per atom in our tests, it missed measured formation enthalpies by 0.06 eV per atom and volumes by 1.7% on average. Its competing phases and elements may have used any of our builds. Put on one zero, their energies agreed within 0.13 meV per atom in nine of ten, but about one magnetic run in fifty ended in another state."}}, "run_times": {"relaxation_and_ground_state": ["The learned potential PET-MAD, first guess at the structure, which DFT may not use (10 atoms): 19 s on 4 vCPUs (AMD EPYC).", "Our DFT code, r²SCAN+rVV10 single point, 3 runs (10 atoms): from 18 s (144 k-points, light settings) to 33 s (36 k-points, spin-polarised) on 4 vCPUs (Intel Xeon), summing to 75 s.", "Our DFT code, r²SCAN+rVV10 single point, 2 runs (10 atoms): 9 s (320 k-points) and 16 s (144 k-points, spin-polarised, light settings) on 16 vCPUs (Intel Xeon).", "Our DFT code, r²SCAN+rVV10 relaxation, 2 runs (10 atoms, 6 steps): 10 s (48 k-points) and 11 s (144 k-points) on 16 vCPUs (Intel Xeon).", "Our DFT code, r²SCAN+rVV10 relaxation (10 atoms, 48 k-points, 2 steps): 26 s on 4 vCPUs (Intel Xeon).", "Our DFT code, r²SCAN+rVV10 single point with band energies (10 atoms, 162 k-points, bands at 152 k-points): 22 s on 16 vCPUs (Intel Xeon).", "Our DFT code, r²SCAN+rVV10 single point with density of states (10 atoms, 72 k-points, 576-point k-mesh for the density of states): 17 s on 16 vCPUs (Intel Xeon).", "Our DFT code, r²SCAN+rVV10+SOC single point with density of states (10 atoms, 72 k-points, 576-point k-mesh for the density of states): 47 s on 16 vCPUs (Intel Xeon).", "Together these used 43 vCPU-minutes."]}}